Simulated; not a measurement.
{"formula": "Mn2HfAl", "space_group": "Fm-3m", "property": "magnetic ground state among collinear orders", "method": {"name": "r²SCAN", "program": "dft", "known_error": "On metals of V to Ni other than oxides and halides in our tests, it told rightly whether a magnet has a net moment or is an antiferromagnet in 82 of 96, made strong magnets' net moments 14% too large on average, and gave moments to 13 of 22 that have no magnetic order. Its competing phases and elements may have used any of our builds. Put on one zero, their energies agreed within 0.13 meV per atom in nine of ten, but about one magnetic run in fifty ended in another state."}, "notes": ["The moments are spins alone, and a site's is that within a sphere whose radius is about 0.4 of its atom's shortest bond.", "The values with spin–orbit coupling rest on a further run, with no atom moved and the spins started along c. All the others leave it out.", "Moments that are too large can reverse the polarisation's sign, as they do in iron.", "In our tests r²SCAN made most magnetic metals' net moments too large, a few by over half. A weak moment can be several times too large, and even a large one may not be real.", "r²SCAN's large moments on Mn made several metals' volumes over 5% too large in our tests."], "caution": "Some of these results are doubtful; see the notes after them.", "values": {"magnetic_order": "ferromagnetic", "kind_of_order_is_decided_in_this_method": true, "net_moment_μB_per_formula_unit": 5.39, "magnetisation_T": 1.01, "site_moments_μB": {"Mn": 3.16, "Hf": -0.47, "Al": -0.12}, "spin_polarisation_at_fermi_level_percent": -39, "with_spin_orbit": {"sizes_of_spin_moments_μB": {"Mn": 3.16, "Hf": 0.46}, "net_spin_moment_μB_per_formula_unit": 5.4}, "without_it_on_the_same_k_points": {"sizes_of_spin_moments_μB": {"Mn": 3.17, "Hf": 0.46}, "net_spin_moment_μB_per_formula_unit": 5.42}, "list_of_orders": [{"order": "parallel spins", "energy_meV_per_magnetic_atom": 0}, {"order": "spins opposed in 1/6 of the Mn–Mn pairs at 3.15 Å", "energy_meV_per_magnetic_atom": 29}, {"order": "spins opposed in 2/3 of the Mn–Mn pairs at 3.15 Å", "energy_meV_per_magnetic_atom": 35}, {"order": "spins opposed in 1/3 of the Mn–Mn pairs at 3.15 Å", "energy_meV_per_magnetic_atom": 67}, {"order": "spins opposed in all of the Mn–Mn pairs at 3.15 Å", "energy_meV_per_magnetic_atom": 471}]}, "structure": {"cell": {"a": 6.287}, "sites": [["Mn", "8c", 0.25, 0.25, 0.25], ["Hf", "4a", 0, 0, 0], ["Al", "4b", 0.5, 0.5, 0.5]], "relaxed_in": "r²SCAN", "starting_structure": "a calculated one from the Alexandria database"}, "ground_state": {"method": "r²SCAN", "program": "dft", "energy_above_hull_meV_per_atom": 107}, "notes_on_the_results": {"notes": ["By their coarse meshes of k-points, the list's energies can be several meV off.", "The polarisation is averaged over about 0.1 eV, and is negative since it favours the minority spin.", "The opposed moments on Hf are too small to count in the order's name, and over 0.5 μB they would make it ferrimagnetic.", "This is the lowest state found from eight collinear starts. The list's distances and energies, per Mn, are from rougher runs with fewer k-points, on the structure relaxed from parallel spins. With the two compared states relaxed and with the full k-points, the best other state of short period (spins opposed in 2/3 of the pairs at 3.15 Å) lies 34 meV per Mn higher. An order that turns over less often, as with two layers up and two down, or unevenly, as with one spin in four, lies closer to parallel spins, at +14.9 meV per Mn with the full k-points, but isn't counted as the best other state. The list leaves out further states, from +89 up."]}}